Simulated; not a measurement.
{"material": "amorphous Sb₆Se₉₄", "family": "infrared chalcogenide glasses", "design": {"base": "Se", "second": "Sb", "second_percent": 6, "third": null, "third_percent": 0, "fourth": null, "fourth_percent": 0}, "nominal_atomic_percent": {"Sb": 6.0, "Se": 94.0}, "method": "One cell of this glass, which learned potentials quenched from the melt and DFT then relaxed. One cell's values scatter about the glass's. The melts were cooled under a load, which was chosen to bring six trial glasses near their measured densities. So fast a quench leaves more disorder than a real glass has, and the composition may really crystallise or unmix. VASP then calculated the cells in r²SCAN+rVV10 at one k-point, without spin. A cell counts as relaxed if no force is over 0.15 eV/Å. A learned potential proposes how the ions follow a strain or a field, and directions in which it slides are pinned. That can leave one cell's modulus a fifth too high. The moduli are Voigt's averages, an upper bound. Neighbours are counted within 0.4 Å of the sum of their covalent radii but not across four-membered rings, and their means are over the atoms. The mean bond length averages each kind of bond's median. The formation energy is from the elements' crystals and molecules, whose runs had their own cutoff and k-meshes, with no correction. The electrons' responses are plain r²SCAN's. The spectrum is of independent electrons on a finer mesh, with the empty bands raised by HSE06's shift. Tauc's line is fitted where α is 100,000 to 400,000 per cm. The index is at 1550 nm, from that spectrum alone. The index leaves out the defects' absorption, below the Tauc gap or under 0.25 eV in r²SCAN. A nearly gapless cell's index can be a fifth from the others'.", "check_against_measurements": {"summary": "Against measurements on chalcogenide films and glasses, this method's mean error, and its root-mean-square error in a change, were: density 3% low and 4% (32 cases, and 1 with no value); Young's modulus 14% low and 20% (32 cases); index 7% high and 11% (18 cases); dielectric constant κ 4% high and 24% (8 cases, and 2 with no value); Tauc gap 22% low and 29% (27 cases). Over amorphous materials of all sorts, they were 1% high and 2% for 50 bond lengths, and 1% high and 13% for 53 coordination numbers. Between like materials the Tauc gap did no better than predicting no change. There were too few cases to judge dielectric constant κ. No formation energy or thermal conductivity was compared.", "properties": {"density": {"bar": "met", "least_change_taken_as_resolved": "10%"}, "Young's modulus": {"bar": "missed, with an error in a change of 20%, against a bar of 13% and 44% for predicting no change", "least_change_taken_as_resolved": "22%"}, "refractive index": {"bar": "missed, with an error in a change of 11%, against a bar of 3.5% and 22% for predicting no change", "least_change_taken_as_resolved": "13%"}, "mean bond length": {"bar": "missed, with an error in a change of 2.7% among films, against a bar of 2% and 22% for predicting no change", "least_change_taken_as_resolved": "4%"}, "mean coordination number": {"bar": "missed, with an error in a change of 13% (15% among films), against a bar of 10% and 69% for predicting no change", "least_change_taken_as_resolved": "17%"}}, "failed": {"Tauc gap, between like materials": "an error in a change of 29%, against a bar of 9% and 24% for predicting no change"}}, "atoms_in_the_cell": {"Sb": 6, "Se": 94}, "density_g_per_cm3": 4.372, "youngs_modulus_gpa": 14.74, "mean_coordination": 2.08, "mean_bond_length_angstrom": 2.416, "formation_energy_ev_per_atom": 0.059, "refractive_index": 2.822, "tauc_gap_ev": 1.365, "bulk_modulus_gpa": 11.178, "shear_modulus_gpa": 5.757, "electronic_dielectric_constant": 8.873, "hse06_gap_between_levels_at_gamma_ev": 0.564, "failures": ["It gave no ions' response. The learned potential, which proposes the ions' moves, kept sliding into other minima."], "structure_from_the_learned_potential": {"cubic_cell_side_angstrom": 14.56, "positions_angstrom": {"Sb": [[7.582, 4.422, 9.99], [11.518, 13.896, 3.19], [10.052, 2.662, 0.04], [9.476, 12.405, 6.172], [10.627, 6.362, 2.032], [9.088, 2.845, 3.91]], "Se": [[6.95, 13.351, 0.752], [1.264, 14.437, 11.103], [2.481, 11.245, 12.399], [7.066, 3.618, 7.547], [8.675, 11.728, 0.268], [11.049, 0.21, 14.401], [13.411, 12.247, 9.688], [7.852, 9.21, 2.913], [10.868, 9.068, 11.222], [5.618, 2.64, 3.092], [11.154, 11.34, 11.751], [1.947, 6.186, 14.033], [5.373, 6.396, 3.113], [12.693, 4.218, 4.697], [4.659, 0.47, 2.594], [3.592, 12.1, 1.584], [8.266, 8.321, 9.519], [11.804, 3.766, 1.52], [7.029, 11.38, 6.311], [10.122, 8.899, 3.146], [11.594, 4.03, 11.033], [13.436, 8.279, 3.848], [4.229, 5.46, 5.012], [2.797, 1.029, 1.347], [3.749, 9.034, 6.08], [0.015, 5.335, 7.796], [8.286, 6.467, 12.513], [12.611, 14.428, 12.691], [3.486, 8.571, 9.826], [12.952, 3.84, 6.982], [10.642, 1.542, 5.673], [14.192, 5.764, 13.43], [6.339, 1.897, 14.094], [10.223, 5.031, 9.45], [11.423, 8.593, 13.506], [3.036, 8.56, 1.166], [6.086, 6.863, 11.6], [9.197, 0.318, 7.056], [11.434, 0.295, 10.678], [7.616, 5.442, 0.077], [1.043, 3.48, 11.196], [0.923, 9.38, 3.438], [4.876, 7.519, 0.219], [13.03, 7.417, 1.659], [7.672, 6.974, 6.022], [6.915, 1.72, 4.827], [8.747, 4.892, 6.582], [6.464, 1.24, 11.837], [2.521, 6.498, 10.309], [0.367, 13.207, 8.035], [14.355, 10.127, 10.054], [5.244, 8.721, 12.724], [1.007, 1.188, 2.896], [14.334, 12.291, 1.46], [13.38, 7.01, 8.895], [8.447, 2.208, 11.067], [7.641, 9.679, 0.614], [5.061, 12.412, 14.315], [1.659, 3.136, 4.039], [7.403, 11.403, 11.959], [4.108, 1.276, 8.121], [6.593, 7.575, 7.967], [4.171, 10.092, 2.605], [11.094, 6.31, 13.539], [1.579, 13.284, 13.103], [9.525, 9.882, 8.27], [8.939, 1.183, 1.903], [3.676, 4.882, 9.008], [12.436, 12.631, 5.4], [10.773, 8.594, 6.728], [4.626, 12.784, 9.895], [11.173, 6.058, 4.635], [3.614, 12.757, 5.907], [2.388, 9.442, 7.926], [2.684, 7.175, 5.058], [3.294, 0.478, 5.954], [9.249, 12.49, 10.985], [2.61, 1.825, 11.55], [0.795, 4.911, 2.811], [14.258, 3.474, 13.185], [7.434, 5.338, 3.144], [13.365, 14.329, 6.758], [12.09, 11.738, 1.831], [2.39, 4.551, 1.017], [5.621, 12.364, 4.718], [6.163, 11.057, 9.94], [0.488, 10.007, 12.291], [5.712, 4.176, 14.119], [4.898, 3.53, 10.461], [13.016, 8.763, 7.363], [12.494, 2.176, 9.852], [0.729, 11.723, 3.522], [5.847, 14.447, 8.596], [9.196, 12.846, 3.669]]}}, "structure_relaxed_by_dft": {"cubic_cell_side_angstrom": 14.576, "positions_angstrom": {"Sb": [[7.611, 4.314, 9.829], [11.562, 13.552, 3.503], [10.256, 2.573, 0.005], [9.263, 12.368, 6.46], [10.74, 6.53, 2.009], [9.232, 2.608, 3.92]], "Se": [[6.969, 13.3, 0.981], [1.621, 14.233, 11.102], [2.522, 10.968, 12.455], [6.942, 3.532, 7.368], [8.75, 11.802, 0.421], [11.68, 0.363, 14.462], [13.79, 12.223, 9.77], [7.758, 9.191, 2.899], [10.93, 9.691, 11.465], [5.747, 2.61, 3.004], [11.188, 11.942, 11.987], [1.437, 6.733, 13.933], [5.839, 6.735, 3.543], [12.579, 4.117, 4.469], [4.606, 0.504, 2.553], [3.55, 12.176, 1.558], [8.557, 8.224, 10.036], [11.974, 3.998, 1.236], [6.813, 11.311, 6.394], [9.986, 8.854, 3.402], [11.37, 4.247, 10.766], [13.468, 8.352, 4.004], [4.295, 5.339, 4.824], [2.883, 1.14, 1.12], [3.909, 8.93, 6.185], [14.506, 5.409, 7.508], [7.782, 5.933, 12.037], [13.279, 0.437, 12.753], [3.403, 8.563, 9.835], [12.93, 3.816, 6.779], [10.538, 1.411, 5.899], [14.129, 5.912, 12.547], [6.417, 1.758, 14.189], [10.059, 5.016, 9.01], [11.438, 9.019, 13.726], [3.182, 8.525, 1.391], [5.454, 6.457, 11.818], [8.88, 0.326, 7.152], [11.906, 0.414, 10.805], [7.516, 5.198, 0.374], [1.043, 3.156, 11.02], [0.919, 9.496, 3.662], [5.097, 7.562, 0.512], [13.07, 7.715, 1.713], [7.162, 7.111, 6.528], [6.967, 1.607, 4.77], [8.361, 5.023, 6.31], [6.478, 1.296, 11.875], [2.533, 6.396, 10.035], [0.606, 12.928, 7.913], [14.359, 9.958, 10.073], [5.336, 8.515, 12.881], [0.991, 1.339, 2.518], [14.223, 12.179, 1.335], [13.287, 6.958, 8.753], [8.49, 2.112, 10.983], [7.754, 9.713, 0.596], [5.128, 12.435, 14.385], [1.6, 3.299, 3.679], [7.444, 11.505, 12.079], [3.818, 1.007, 8.144], [6.726, 7.177, 8.797], [4.153, 10.238, 2.716], [11.535, 6.761, 13.597], [1.835, 13.081, 13.155], [9.296, 9.837, 8.464], [9.311, 0.976, 1.904], [3.89, 4.97, 8.731], [12.318, 12.254, 5.723], [10.576, 8.683, 6.834], [4.668, 12.605, 9.937], [11.114, 6.018, 4.551], [3.522, 12.878, 5.563], [2.411, 9.436, 7.898], [2.842, 7.138, 4.999], [3.689, 0.627, 5.816], [9.082, 13.026, 11.454], [2.701, 1.71, 11.705], [0.558, 5.079, 2.612], [14.121, 3.611, 12.881], [7.535, 5.303, 2.845], [13.54, 14.028, 6.73], [11.979, 11.61, 1.802], [2.005, 4.962, 0.642], [5.609, 12.333, 4.657], [6.364, 11.026, 9.995], [0.438, 9.878, 12.326], [5.609, 3.964, 14.38], [4.985, 3.698, 10.373], [12.85, 8.835, 7.373], [12.367, 2.376, 9.684], [0.627, 11.841, 3.422], [5.734, 14.509, 8.882], [9.156, 12.688, 3.91]]}}, "run_times": ["melt and quench on a learned NEP in LAMMPS, and an anneal on PET-MAD-S 1.6, 6 runs (100 atoms): 700 to 732 s each on 4 vCPUs (Intel Xeon).", "r²SCAN+rVV10 relaxation in VASP, 6 runs (100 atoms): 692 to 1,727 s each on 16 vCPUs (AMD EPYC, Intel Xeon).", "r²SCAN response to a field in VASP, 4 runs (100 atoms): 1,828 to 3,746 s each on 16 vCPUs (AMD EPYC, Intel Xeon).", "r²SCAN+rVV10 force constants in VASP, 3 runs (100 atoms): 477 to 1,543 s each on 16 vCPUs (AMD EPYC, Intel Xeon).", "r²SCAN+rVV10 elastic constants in VASP, 6 runs (100 atoms): 804 to 1,468 s each on 16 vCPUs (AMD EPYC, Intel Xeon).", "HSE06 levels in VASP, 4 runs (100 atoms): 191 to 447 s each on 16 vCPUs (AMD EPYC, Intel Xeon).", "r²SCAN optical spectrum in VASP, 4 runs (100 atoms): 431 to 1,025 s each on 16 vCPUs (AMD EPYC, Intel Xeon).", "r²SCAN+rVV10 force constants in VASP, with no result: 467 s on 16 vCPUs (AMD EPYC)."]}